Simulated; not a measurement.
{"formula": "Y2Au3Si", "space_group": "Pmm2", "property": "plasma frequency and Fermi velocity", "method": {"name": "r²SCAN", "program": "The DFT code and BoltzTraP2 26.3.1", "known_error": "In our tests on 28 metals, its plasma frequencies missed the measured ones by 13% in the median and were mostly too high, most of all in the magnets Fe and FeSn, at 1.7 and 2.6 times the measured."}, "notes": ["BoltzTraP2 interpolated the bands from 688 irreducible k-points. The sums over the Fermi surface are at 300 K, without spin–orbit coupling. The plasma frequency is Drude's, unscreened. All electrons are taken to have one mean free path λ, which isn't calculated. Correlations that make electrons heavier are left out."], "values": {"plasma_frequency_eV": 4.67, "rms_fermi_velocity_1e5_m_per_s": 6.62, "resistivity_times_mean_free_path_1e-16_ohm_m2": 15.6, "lowest_plasma_frequency_eV": 3.51, "highest_plasma_frequency_eV": 5.82, "resistivity_times_mean_free_path_along_best_axis_1e-16_ohm_m2": 10.2, "resistivity_times_mean_free_path_along_worst_axis_1e-16_ohm_m2": 34.5}, "structure": {"cell": {"a": 3.575, "b": 4.391, "c": 7.994}, "sites": [["Y", "1a", 0, 0, 0], ["Y", "1b", 0, 0.5, 0.4966], ["Au", "1c", 0.5, 0, 0.34], ["Au", "1c", 0.5, 0, 0.6824], ["Au", "1d", 0.5, 0.5, 0.138], ["Si", "1d", 0.5, 0.5, 0.8255]], "relaxed_in": "r²SCAN", "starting_structure": "a calculated one from the Alexandria database"}, "ground_state": {"method": "r²SCAN", "program": "dft", "energy_above_hull_meV_per_atom": 50, "magnetic_order": "none"}, "notes_on_the_results": {"notes": ["The plasma frequency is 5.82 eV along a, 4.38 along b and 3.51 along c, with a root mean square of 4.67. On their own k-mesh, these sums have 0.40 states per eV and atom at the Fermi level.", "The resistivity times λ is 10.2 × 10⁻¹⁶ Ω m² along a, 15.4 along b and 34.5 along c, with a harmonic mean of 15.6."]}, "run_times": {"this_property": ["r²SCAN single point with band energies (6 atoms, 360 k-points, bands at 115 k-points): 23 s on 4 vCPUs (AMD EPYC).", "r²SCAN single point with band energies, 4 runs (6 atoms, 360 k-points): from 6 s (bands at 320 k-points) to 15 s (bands at 688 k-points) on 16 vCPUs (AMD EPYC), summing to 42 s.", "BoltzTraP2, band interpolation and Boltzmann transport, 3 runs (6 atoms, 6 bands): from 8 s (115 irreducible k-points) to 10 s (688 irreducible k-points) on 4 vCPUs (AMD EPYC), summing to 28 s.", "Together these used 15 vCPU-minutes."]}}